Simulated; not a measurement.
{"formula": "Ba8NiAg2", "space_group": "C2/m", "property": "electric field gradients and quadrupole couplings", "method": {"name": "r²SCAN+rVV10", "program": "our DFT code", "known_error": "In our tests on 74 crystals, none a known magnet or with a U, 83 quadrupole couplings lay typically 10% from the measured ones, but small ones can be far off, and in four salts with nearly degenerate d orbitals Fe's Mössbauer splittings were mostly 1.6 to 3 times too large."}, "notes": ["The gradients are for atoms at rest. Vzz is the tensor's principal value of largest size. A coupling is the size of eQVzz/h, for the isotope's tabulated quadrupole moment Q (Stone, IAEA, INDC(NDS)-0833, 2021). A site's number counts its element's sites in the structure's order.", "The gradient at Ni is less sure than the known error says. In our repeats of gradients over 0.3 × 10²¹ V/m² that passed our other checks, our DFT code's and VASP's sizes differed by over a quarter at 17 of 48 sites of Ni and 12 of 44 of Ir, against 4% of all others.", "The gradients are those of the magnetic state, whose order, uneven filling of the orbitals or slight distortion can give a site a gradient or an asymmetry that the structure's symmetry forbids. Where it makes a site's atoms differ, the largest is given. An NQR line leaves out the hyperfine field of that order, which would split it.", "The remaining notes are on the crystal's structure and ground state.", "r²SCAN+rVV10 can give a metal moments that are too large, or that the real one lacks, and can choose the wrong order."], "caution": "Some of these results are doubtful; see the notes after them.", "structure": {"cell": {"a": 15.22, "b": 8.368, "c": 8.531, "beta": 91.14}, "sites": [["Ba", "4i", 0.1995, 0, 0.8969], ["Ba", "4i", 0.2951, 0, 0.4032], ["Ba", "8j", 0.0381, 0.2467, 0.2412], ["Ni", "2a", 0, 0, 0], ["Ag", "4i", 0.0917, 0, 0.5452]], "relaxed_in": "r²SCAN+rVV10", "starting_structure": "a calculated one from the Alexandria database"}, "values": {"sites": {"Ba1": {"Vzz_1e21_V_per_m2": -2.66, "asymmetry": 0.29, "Vzz_axis": "at 30° to its shortest bond (to Ni)", "isotope": "137Ba", "quadrupole_coupling_size_MHz": 15.2, "highest_NQR_line_MHz": 7.68}, "Ba2": {"Vzz_1e21_V_per_m2": 5.37, "asymmetry": 0.31, "Vzz_axis": "at 88° to its shortest bond (to Ag)", "isotope": "137Ba", "quadrupole_coupling_size_MHz": 30.7, "highest_NQR_line_MHz": 15.6}, "Ba3": {"Vzz_1e21_V_per_m2": -3.1, "asymmetry": 0.26, "Vzz_axis": "at 73° to its shortest bond (to Ni)", "isotope": "137Ba", "quadrupole_coupling_size_MHz": 17.7, "highest_NQR_line_MHz": 8.95}, "Ni": {"Vzz_1e21_V_per_m2": -2.79, "asymmetry": 0.36, "isotope": "61Ni", "quadrupole_coupling_size_MHz": 10.9, "highest_NQR_line_MHz": 5.58}, "Ag": {"Vzz_1e21_V_per_m2": 5.94, "asymmetry": 0.02}}}, "ground_state": {"method": "r²SCAN+rVV10", "program": "our DFT code", "energy_above_hull_meV_per_atom": 51, "magnetic_order": "ferromagnetic", "kind_of_order_is_decided_in_this_method": false}, "notes_on_the_results": {"notes": ["At Ni and Ag, a coarser mesh of k-points may change the gradient by up to a quarter, or by 0.04 × 10²¹ V/m² where it is small.", "The remaining notes are on the crystal's structure and ground state.", "The magnetic order is undecided, since no order with opposed spins was tried."]}, "run_times": {"this_property": ["Our DFT code, r²SCAN+rVV10 single point with electric field gradients, 2 runs (11 atoms, spin-polarised): 3.2 min (180 k-points) and 3.2 min (384 k-points) on 16 vCPUs (AMD EPYC)."]}}